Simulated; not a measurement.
{"formula": "ScPd6Al", "space_group": "P4/mmm", "property": "relaxed structure and formation energy", "method": {"name": "r²SCAN", "program": "dft", "known_error": "On alloys and other crystals with few anions or none in our tests, it missed measured formation enthalpies by 0.05 eV per atom and volumes by 1.5% on average. Its competing phases and elements may have used any of our builds. Put on one zero, their energies agreed within 0.13 meV per atom in nine of ten, but about one magnetic run in fifty ended in another state."}, "notes": ["A learned potential took the relaxation's first steps, and DFT finished it. No distortion of lower symmetry was looked for, except any that an order of spins or orbitals brings, so the crystal may be unstable against one.", "The hull is built from a list of measured and predicted phases of these elements, in the same method. Most of those were relaxed by a learned potential and then loosely by DFT, which in a few left the potential's cell as it was.", "In our tests the cohesive energies of 22 transition metals missed by 0.4 eV per atom on average, and a compound carries its elements' errors in proportion.", "The states at the Fermi level are averaged over about 0.1 eV.", "A label such as Pd1 counts that element's sites, in the structure's order.", "The formation energy is relative to hcp Sc (ferromagnetic in r²SCAN, unlike the real metal; the moments lower that metal by about 40 meV per Sc atom), fcc Pd (ferromagnetic in r²SCAN, unlike the real metal; the moments lower that metal by about 10 meV per Pd atom) and fcc Al.", "Our list of phases has no other structure of this formula, so none was compared."], "structure": {"cell": {"a": 3.935, "c": 7.798}, "sites": [["Sc", "1a", 0, 0, 0], ["Pd", "1c", 0.5, 0.5, 0], ["Pd", "1d", 0.5, 0.5, 0.5], ["Pd", "4i", 0, 0.5, 0.2591], ["Al", "1b", 0, 0, 0.5]], "relaxed_in": "r²SCAN", "before_relaxation": {"source": "a calculated one from the Alexandria database", "space_group": "P4/mmm", "cell": {"a": 3.97, "c": 7.874}, "sites": [["Sc", "1a", 0, 0, 0], ["Pd", "1c", 0.5, 0.5, 0], ["Pd", "1d", 0.5, 0.5, 0.5], ["Pd", "4i", 0, 0.5, 0.2591], ["Al", "1b", 0, 0, 0.5]]}}, "values": {"formation_energy_eV_per_atom": -0.738, "energy_above_hull_meV_per_atom": 21, "cohesive_energy_eV_per_atom": 4.77, "band_gap_eV": 0.0, "states_at_fermi_level_per_eV_per_atom": 0.71, "unenhanced_sommerfeld_coefficient_mJ_per_K2_per_mol_of_atoms": 1.67, "density_g_per_cm3": 9.77, "volume_Å3_per_atom": 15.1, "magnetic_order": "none", "dimensions_of_bonding": 3, "is_polar": false, "nearest_neighbours_Å": {"Pd–Al": 2.72, "Pd–Pd": 2.72, "Sc–Pd": 2.78}, "neighbours": {"Sc": "12 Pd (4 at 2.78 and 8 at 2.82 Å) [cuboctahedron]", "Pd1": "4 Sc at 2.78 Å and 8 Pd at 2.82 Å [cuboctahedron]", "Pd2": "8 Pd at 2.72 Å and 4 Al at 2.78 Å [cuboctahedron]", "Pd3": "8 Pd (2 at 2.72, 4 at 2.78 and 2 at 2.82 Å), 2 Al at 2.72 Å and 2 Sc at 2.82 Å [cuboctahedron]", "Al": "12 Pd (8 at 2.72 and 4 at 2.78 Å) [cuboctahedron]"}, "shortest_distances_of_other_pairs_Å": {"Sc–Al": 3.9, "Sc–Sc": 3.94, "Al–Al": 3.94}, "lowest_mixture_of_other_formulas": [{"formula": "Pd13Al5", "space_group": "C2/m", "share_of_atoms": 0.45, "formation_energy_eV_per_atom": -0.714, "structure_is_by_analogy": true}, {"formula": "ScPd3", "space_group": "Pm-3m", "share_of_atoms": 0.4, "formation_energy_eV_per_atom": -0.867, "structure_is_from": "the Materials Project"}, {"formula": "ScPd5", "space_group": "Cmmm", "share_of_atoms": 0.15, "formation_energy_eV_per_atom": -0.607, "structure_is_from": "OQMD"}], "energy_above_that_mixture_meV_per_atom": 21}, "notes_on_the_results": {"notes": ["The relaxed crystal is itself among the listed phases, one from Alexandria.", "No lower state came from starting with parallel or opposed spins."]}, "run_times": {"relaxation_and_ground_state": ["The learned potential PET-MAD, first guess at the structure, which DFT may not use (8 atoms): 10 s on 4 vCPUs (AMD EPYC).", "r²SCAN single point, 12 runs: from 8 s (8 atoms, 294 k-points, light settings) to 34 s (16 atoms, 196 k-points, spin-polarised, light settings) on 4 vCPUs (AMD EPYC), summing to 2.9 min.", "r²SCAN relaxation (8 atoms, 294 k-points, 5 steps): 15 s on 4 vCPUs (AMD EPYC).", "r²SCAN single point with band energies (8 atoms, 384 k-points, bands at 186 k-points): 18 s on 4 vCPUs (AMD EPYC).", "Together these used 15 vCPU-minutes."]}}